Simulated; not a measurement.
{"formula": "AgTiF6", "space_group": "P-1", "property": "dielectric response", "method": {"name": "r²SCAN finite displacements for the vibrations and the Born charges, by forces and Berry phases, and HSE06 perturbation theory for the electronic permittivity, at 0 K, in its magnetic order", "program": "dft", "known_error": "In our tests of this method on magnetic insulators in which HSE06 gave a value, most of them with a U, the electronic permittivity was typically 5% from the measured one (12 crystals, whose mean errors reached 10%), and the static one typically 7% (15, many measured at room temperature, whose mean errors reached 21%), but no tested crystal had a moment on a 4d or 5d metal."}, "notes": ["Perturbation theory here doesn't take r²SCAN with spin, so the electronic permittivity is HSE06's, on the same structure.", "The indices and the reflectance, at normal incidence, hold well below the gap and above the vibrations, and the polarisability is by Clausius and Mossotti's relation. A single permittivity is a mean over directions, and the single index and the reflectance follow from the mean electronic permittivity. The principal indices are listed lowest first, and the birefringence is their spread.", "Tensors have x along a and y in the plane of a and b, and a Born tensor is that of the atom at its site's listed position, with a row for each direction of the field. An element's sites are numbered in the structure's order.", "The listed frequencies are harmonic, at Γ and transverse, with each degenerate set given once. Stability away from Γ wasn't calculated.", "The remaining notes are on the crystal's structure and ground state.", "r²SCAN can choose the wrong magnetic order, or give one to a crystal that really has none."], "caution": "Some of these results are doubtful; see the notes after them.", "structure": {"cell": {"a": 5.07, "b": 5.2, "c": 5.788, "alpha": 93.59, "beta": 116.8, "gamma": 119.23}, "sites": [["Ag", "1a", 0, 0, 0], ["Ti", "1g", 0, 0.5, 0.5], ["F", "2i", 0.1271, 0.3988, 0.2635], ["F", "2i", 0.1506, 0.2946, 0.7118], ["F", "2i", 0.474, 0.8818, 0.7291]], "relaxed_in": "r²SCAN", "starting_structure": "a measured one from the Crystallography Open Database"}, "values": {"static_permittivity": 9.17, "electronic_permittivity": 2.73, "ionic_permittivity": 6.45, "refractive_index": 1.65, "principal_refractive_indices": [1.543, 1.69, 1.716], "birefringence": 0.172, "reflectance_below_the_gap": 0.06, "electronic_polarisability_Å3_per_formula_unit": 9.66, "static_permittivity_tensor": [[9.32, 1.4, -0.07], [1.4, 7.77, 2.67], [-0.07, 2.67, 10.4]], "electronic_permittivity_tensor": [[2.83, -0.1, 0.07], [-0.1, 2.5, 0.19], [0.07, 0.19, 2.85]], "born_charges_e": [{"site": "Ag", "mean": 2.53, "tensor": [[2.68, -0.47, 0.11], [0.11, 2.11, 0.36], [0.15, 0.36, 2.8]]}, {"site": "Ti", "mean": 5.27, "tensor": [[5.47, 1.07, 0.08], [-0.85, 4.72, 0.42], [-0.28, 0.46, 5.61]]}, {"site": "F1", "mean": -1.33, "tensor": [[-1.78, 0.25, 1.07], [0.52, -0.72, -0.49], [1.13, -0.33, -1.5]]}, {"site": "F2", "mean": -1.24, "tensor": [[-0.86, 0.21, -0.26], [0.35, -1.62, 0.72], [-0.24, 0.7, -1.24]]}, {"site": "F3", "mean": -1.32, "tensor": [[-1.43, -0.76, -0.9], [-0.5, -1.07, -0.62], [-0.83, -0.78, -1.46]]}], "infrared_active_frequencies_cm-1": [95, 131, 151, 159, 187, 226, 270, 350, 362, 468, 471, 605], "permittivity_that_each_adds": [1.43, 0.66, 0.78, 0.08, 0.4, 0.52, 0.17, 0.11, 0.1, 0.9, 0.91, 0.4], "other_optical_frequencies_cm-1": [92, 118, 187, 269, 281, 296, 379, 499, 629], "highest_polar_longitudinal_frequency_cm-1": 743}, "ground_state": {"method": "r²SCAN", "program": "dft", "energy_above_hull_meV_per_atom": 0, "magnetic_order": "antiferromagnetic"}, "notes_on_the_results": {"notes": ["Of the 6.45 that the ions add to the mean permittivity, 1.43 comes from the vibration at 95 cm⁻¹ (kinetic energy 81% F and 18% Ag), 0.91 from that at 471 cm⁻¹ (75% F and 24% Ti) and 0.90 from that at 468 cm⁻¹ (72% F and 28% Ti). The polar vibrations' mean frequency, weighted by what each adds and taken over inverse squares, is 155 cm⁻¹.", "The lowest optical vibration's kinetic energy is 100% F, and the highest one's 100% F.", "Where the gap without exact exchange is narrow or closed, as it is here, HSE06's electronic permittivity can be far off.", "The structure's symmetry forbids piezoelectricity.", "For comparison, the crystal was relaxed again and calculated wholly in PBEsol, with a U of 5 eV on Ag. Its volume there is 5.4% larger. That gives a mean electronic permittivity of 3.16 and a static one of 9.49, with the lowest vibration at 74 cm⁻¹. That relaxation, and any run in PBEsol with phonons or Berry phases, count in this record's times, but not in its values.", "The remaining notes are on the crystal's structure and ground state.", "Without a U, the gap in r²SCAN of a compound with moments on an open d shell can be several times too narrow."]}, "run_times": {"this_property": ["r²SCAN finite-difference Γ-point phonons with their ground state (16 atoms, 108 k-points, spin-polarised): 23 min on 16 vCPUs (AMD EPYC).", "r²SCAN single point with Berry-phase polarisation, 25 runs (16 atoms, 245 k-points, spin-polarised): 1.7 to 2.7 min each on 16 vCPUs (AMD EPYC), summing to 59 min.", "HSE06 single point (16 atoms, 40 k-points, spin-polarised): 44 s on 16 vCPUs (AMD EPYC).", "HSE06 DFPT permittivity and Born charges with their ground state (16 atoms, 40 k-points, 48-point k-mesh for the field's response in a reduced basis, 18-point k-mesh for the exact exchange in that response, spin-polarised): 62 min on 32 vCPUs (AMD EPYC).", "PBEsol+U single point, 4 runs (16 atoms, spin-polarised): from 9 s (24 k-points, light settings) to 15 s (48 k-points) on 4 vCPUs (AMD EPYC), summing to 49 s.", "PBEsol+U single point (16 atoms, 168 k-points, spin-polarised): 15 s on 16 vCPUs (AMD EPYC).", "PBEsol+U search for the lowest filling of the orbitals, 2 runs (16 atoms, 18 k-points, spin-polarised, light settings): 10 to 13 s each on 4 vCPUs (AMD EPYC).", "PBEsol+U relaxation (16 atoms, 48 k-points, spin-polarised, 8 steps): 17 s on 16 vCPUs (AMD EPYC).", "PBEsol+U single point with band energies, 3 runs (16 atoms, 168 k-points, spin-polarised): from 14 s (bands at 30 k-points) to 21 s (bands at 145 k-points) on 16 vCPUs (AMD EPYC), summing to 54 s.", "PBEsol+U DFPT Γ-point phonons, permittivity and Born charges with their ground state (16 atoms, 75 k-points, 144-point k-mesh for the field's response in a reduced basis, spin-polarised): 33 min on 16 vCPUs (AMD EPYC).", "Together these used 64 vCPU-hours."]}}